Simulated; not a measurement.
{"formula": "BaAg2SnSe2S2", "space_group": "C2", "property": "Seebeck coefficient against doping and temperature", "of": {"carriers": "holes"}, "method": {"name": "Boltzmann equation at a constant relaxation time, on HSE06's bands with spin–orbit coupling, as our own script fitted them to its levels and r²SCAN's", "program": "The DFT code and BoltzTraP2 26.3.1", "known_error": "In our tests on 16 doped crystals with gaps under 1 eV in r²SCAN, it missed 66 measured coefficients by 20 μV/K in the median, and nine in ten by under 70."}, "notes": ["BoltzTraP2 interpolated the bands from 207 k-points that symmetry leaves distinct, and misses further points near the edges by about 1 meV.", "Each mass is that of one parabolic band with as many holes and the same conductivity or Seebeck coefficient.", "The values without an axis are for grains of all orientations side by side. In so low a symmetry the axes are the conductivity's principal ones, which are found anew at each doping and temperature.", "While one sign of carrier conducts, the coefficient depends on how the relaxation time changes with energy, and not on its length. The second set of values has scattering in proportion to the density of states, which in doped crystals missed measurements by more, nearly always falling short, and sometimes had the wrong sign.", "The highest power factor is sought among the dopings of 10¹⁷ to 10²¹ per cm³ that give the coefficient the carriers' own sign, and leave the Fermi level within 0.5 eV of the gap.", "Doping only moves the Fermi level in the static crystal's bands, which is crude at 10²¹ per cm³. Phonon drag and polarons are left out, and whether the crystal can be so doped or so heated isn't calculated.", "The remaining notes are on the crystal's structure and ground state.", "r²SCAN+rVV10 puts Cu's and Ag's filled d levels too high, so such a compound's gap is typically 0.6 to 1.1 eV too narrow, and can close."], "caution": "Some of these results are doubtful; see the notes after them.", "values": {"net_doping_per_cm3": [1e+18, 1e+19, 1e+20, 1e+21], "seebeck_coefficient_microvolt_per_K": {"300 K": [383, 195, 60, null], "600 K": [474, 280, 112, null], "900 K": [528, 333, 154, null]}, "seebeck_coefficient_with_scattering_by_density_of_states_microvolt_per_K": {"300 K": [331, 150, 34, null], "600 K": [422, 229, 70, null], "900 K": [471, 278, 102, null]}, "seebeck_coefficient_by_axis_microvolt_per_K": {"best conducting": {"300 K": [383, 195, 60, null], "600 K": [475, 280, 112, null], "900 K": [528, 333, 153, null]}, "second": {"300 K": [383, 195, 60, null], "600 K": [475, 280, 112, null], "900 K": [528, 334, 155, null]}, "third": {"300 K": [382, 194, 60, null], "600 K": [474, 279, 111, null], "900 K": [527, 333, 153, null]}}, "conductivity_over_relaxation_time_1e18_per_ohm_m_s": {"300 K": [0.069, 0.68, 6.3, null], "600 K": [0.065, 0.65, 6.1, null], "900 K": [0.062, 0.61, 5.8, null]}, "conductivity_over_relaxation_time_by_axis_1e18_per_ohm_m_s": {"best conducting": {"300 K": [0.091, 0.9, 8.3, null], "600 K": [0.086, 0.86, 8.0, null], "900 K": [0.082, 0.81, 7.7, null]}, "second": {"300 K": [0.078, 0.77, 7.1, null], "600 K": [0.074, 0.74, 6.9, null], "900 K": [0.07, 0.7, 6.6, null]}, "third": {"300 K": [0.038, 0.37, 3.4, null], "600 K": [0.035, 0.35, 3.3, null], "900 K": [0.033, 0.33, 3.1, null]}}, "undoped_seebeck_coefficient_microvolt_per_K": {"600 K": -157, "900 K": -78}, "undoped_seebeck_coefficient_with_scattering_by_density_of_states_microvolt_per_K": {"600 K": -407, "900 K": -248}, "undoped_seebeck_coefficient_by_axis_microvolt_per_K": {"best conducting": {"600 K": -287, "900 K": -179}, "second": {"600 K": 60, "900 K": 97}, "third": {"600 K": -259, "900 K": -167}}, "undoped_conductivity_over_relaxation_time_1e18_per_ohm_m_s": {"600 K": 5.8e-05, "900 K": 0.0037}, "undoped_conductivity_over_relaxation_time_by_axis_1e18_per_ohm_m_s": {"best conducting": {"600 K": 7.7e-05, "900 K": 0.0048}, "second": {"600 K": 6.3e-05, "900 K": 0.0039}, "third": {"600 K": 3.6e-05, "900 K": 0.0022}}, "undoped_carriers_of_each_sign_per_cm3": {"600 K": 370000000000000.0, "900 K": 2.6e+16}, "fermi_level_below_the_valence_band_top_eV": {"300 K": [-0.05, 0.02, 0.17, null], "600 K": [-0.16, -0.03, 0.16, null], "900 K": [-0.28, -0.1, 0.13, null]}, "conductivity_mass_in_electron_masses": {"300 K": [0.41, 0.41, 0.45, null], "600 K": [0.43, 0.43, 0.47, null], "900 K": [0.46, 0.46, 0.49, null]}, "seebeck_mass_in_electron_masses": {"300 K": [0.42, 0.43, 0.44, null], "600 K": [0.43, 0.43, 0.44, null], "900 K": [0.44, 0.44, 0.45, null]}, "highest_power_factor_over_relaxation_time_1e10_W_per_m_K2_s": {"300 K": 2.8, "600 K": 7.7, "900 K": 14}, "doping_at_that_power_factor_per_cm3": {"300 K": 3e+19, "600 K": 7e+19, "900 K": 1e+20}, "seebeck_coefficient_at_that_power_factor_microvolt_per_K": {"300 K": 130, "600 K": 135, "900 K": 139}, "gap_of_these_bands_eV": 1.1}, "structure": {"cell": {"a": 10.948, "b": 6.992, "c": 7.302, "beta": 131.35}, "sites": [["Ag", "4c", 0.1836, 0, 0.6673], ["Ba", "2a", 0, 0.9824, 0], ["Sn", "2b", 0, 0.5044, 0.5], ["Se", "4c", 0.17, 0.2899, 0.8713], ["S", "4c", 0.173, 0.6984, 0.4808]], "relaxed_in": "r²SCAN+rVV10", "starting_structure": "a calculated one from the Open Quantum Materials Database"}, "ground_state": {"method": "r²SCAN+rVV10", "program": "dft", "energy_above_hull_meV_per_atom": 5, "magnetic_order": "none"}, "notes_on_the_results": {"notes": ["The bands are r²SCAN's, corrected by a fit to HSE06's own levels at 46 k-points. Near the edges the fit misses a point that is left out of it by about 1 meV, on average.", "The bands have a gap of 1.10 eV, against a gap of 0.59 eV in r²SCAN with spin–orbit coupling.", "Within 0.3 eV of their top, the valence bands have maxima at the zone-boundary point k = (1, 0, 0) (one valley). Here k is in the reciprocal axes of the conventional cell. Valleys with a barrier of under 15 meV between them count as one.", "The undoped values hang on the gap, and the coefficient above all on the assumption that electrons and holes have the same relaxation time. At 600 and 900 K they hold only for a perfect crystal, since a real one's defects can outnumber so few carriers. At 600 K the coefficient can be tens of μV/K off, since the sums count no state over 18 kT from the Fermi level. At 300 K the gap is too wide for the sums to give them.", "A null Seebeck coefficient at one doping is where the Fermi level would lie over 0.5 eV beyond the gap, which wasn't calculated."]}, "run_times": {"this_property": ["r²SCAN single point, 2 runs (8 atoms): 7 s (48 k-points) and 20 s (192 k-points) on 4 vCPUs (AMD EPYC).", "r²SCAN single point with band energies (8 atoms, 108 k-points, bands at 185 k-points): 18 s on 16 vCPUs (AMD EPYC).", "r²SCAN single point with band energies (8 atoms, 108 k-points, bands at 10 k-points): 19 s on 4 vCPUs (AMD EPYC).", "r²SCAN+SOC single point with band energies, 5 runs (8 atoms, 96 k-points): from 20 s (bands at 10 k-points) to 52 s (bands at 57 k-points) on 16 vCPUs (Intel Xeon), summing to 2.9 min.", "Gaussian-process model of a hybrid's correction to the bands, 3 runs: 1 s each on 4 vCPUs, summing to 3 s.", "HSE06+SOC single point with band energies, 2 runs (8 atoms, 16 k-points, light settings): 3.0 min (bands at 17 k-points) and 4.0 min (bands at 22 k-points) on 16 vCPUs (Intel Xeon).", "BoltzTraP2, band interpolation and Boltzmann transport (8 atoms, 4 bands, 207 irreducible k-points): 3 s on 4 vCPUs (AMD EPYC).", "BoltzTraP2, band interpolation and search for valleys (8 atoms, 4 bands, 207 irreducible k-points): 2 s on 4 vCPUs (AMD EPYC).", "Together these used 2.8 vCPU-hours."]}}